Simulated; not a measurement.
{"formula": "Pr2O3", "space_group": "P-3m1", "property": "relaxed structure and ground state", "method": {"name": "rVV10", "program": "VASP 6.6.1", "in_general": "The crystal is relaxed with density functional theory in VASP, a plane-wave PAW code, using rVV10, a nonlocal van der Waals functional, with spin. DFT starts from a learned potential's guess (PET-MAD or PET-OMat) where that lies near the starting structure, and from the starting structure too where the guess goes far. A few collinear magnetic orders are tried wherever a moment survives, and the relaxation keeps the starting symmetry unless such an order lowers it. All this is at 0 K, for perfectly ordered crystals, without zero-point energy, spin–orbit coupling or a Hubbard U. VASP gives the energies, forces and stresses, and our own optimiser moves the atoms and the cell, with the stress corrected for the finite cutoff.", "caveats": ["Holding 4f in the core can leave false steps in formation energy against La and Lu, which keep it in the valence. We haven't measured them in rVV10. A frozen 4f shell overstates the lanthanides' contraction. In our r²SCAN tests against measured cells, insulators' volumes were typically 2% too large with Pr or Nd and 1 to 2% too small with Dy to Tm, against 0.5% too large with Y, La or Lu.", "A structure of 1926 has it in P321. This is the accepted one, in P-3m1.", "Our PAW files hold the 4f electrons of Pr in the core, as those of a trivalent ion, so its 4f moments and levels are left out unless a method treats that shell by name."]}, "notes": ["Pr is calculated as trivalent, with its 4f electrons held in the core, so their moment and levels are left out.", "Holding 4f in the core can leave false steps in formation energy against La and Lu, which keep it in the valence. We haven't measured them in rVV10. A frozen 4f shell overstates the lanthanides' contraction. In our r²SCAN tests against measured cells, insulators' volumes were typically 2% too large with Pr or Nd and 1 to 2% too small with Dy to Tm, against 0.5% too large with Y, La or Lu."], "structure": {"cell": {"a": 3.917, "c": 6.158}, "sites": [["Pr", "2d", "1/3", "2/3", 0.2476], ["O", "1a", 0, 0, 0], ["O", "2d", "1/3", "2/3", 0.6453]], "relaxed_in": "rVV10", "starting_structure": "a calculated one from the Materials Project", "before_relaxation": {"space_group": "P-3m1", "cell": {"a": 3.889, "c": 6.059}, "sites": [["Pr", "2d", "1/3", "2/3", 0.2472], ["O", "1a", 0, 0, 0], ["O", "2d", "1/3", "2/3", 0.6455]]}}, "values": {"volume_Å3_per_atom": 16.36, "density_g_per_cm3": 6.69, "formation_energy_eV_per_atom": -3.493, "band_gap_eV": 3.65, "least_direct_gap_eV": 3.97, "magnetic_order_without_4f_moments": "none"}, "notes_on_the_results": {"notes": ["Relaxed Pr₂O₃: space group P-3m1, 5 atoms in the primitive cell, 16.36 Å³ per atom, 6.69 g/cm³", "Neighbours: Pr has 7 O (3 at 2.36, 1 at 2.45 and 3 at 2.73 Å). O1 has 6 Pr at 2.73 Å. O2 has 4 Pr (3 at 2.36 and 1 at 2.45 Å). The shortest Pr–Pr distance is 3.80 Å.", "Formation energy: −3.493 eV per atom, from double hcp Pr (space group P6_3/mmc) and O₂ molecules.", "Magnetism: no moments survive from a start with parallel spins. Pr's 4f moment is left out, since its 4f electrons are held in the core.", "Band gap (rVV10): 3.65 eV, indirect, from Γ to K. The least direct gap is 3.97 eV, at K."]}, "run_times": {"this_calculation": ["VASP, rVV10 single point, 2 runs (5 atoms): 33 s (288 k-points) and 8.9 min (75 k-points, spin-polarised, light settings) on 16 vCPUs (AMD EPYC).", "The learned potential PET-OMat, finite-difference Hessian to precondition DFT's relaxation (5 atoms): 8 s on 4 vCPUs (AMD EPYC).", "VASP, rVV10 relaxation (5 atoms, 75 k-points, 3 steps): 12 min on 16 vCPUs (AMD EPYC).", "VASP, rVV10 single point with band energies (5 atoms, 144 k-points, bands at 108 k-points): 39 s on 16 vCPUs (AMD EPYC).", "Together these used 6.0 vCPU-hours."]}}